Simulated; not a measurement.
{"formula": "Pd8AuP2", "space_group": "C2/m", "property": "Bader charges", "method": {"name": "r²SCAN, with Bader's analysis of the density", "program": "our DFT code", "known_error": "In our tests on over 100 crystals, our DFT code's and VASP's mean charges of an element differed by 0.01 e in the median, and by about 0.3 e at most, in perchlorates, where our DFT code's match a calculation with all the electrons."}, "notes": ["A Bader charge is not an oxidation state: in a salt it's usually smaller, and in an alloy it also counts how the atoms share the space.", "Our own script averages the atoms' charges, and gives any maximum of the density on a bond between two like atoms of a non-metal or metalloid to those atoms.", "Electrons between the atoms, as in an electride, count as an atom's unless the density has a maximum there.", "The values leave out spin–orbit coupling."], "values": {"mean_charges_e": {"Pd": 0.0, "Au": -0.25, "P": 0.13}, "mean_basin_volumes_Å3": {"Pd": 15.6, "Au": 18.6, "P": 11.7}}, "structure": {"cell": {"a": 7.278, "b": 10.751, "c": 4.405, "beta": 104.19}, "sites": [["Pd", "4g", 0, 0.2513, 0], ["Pd", "4i", 0.3873, 0, 0.1966], ["Pd", "8j", 0.1969, 0.1306, 0.5905], ["Au", "2a", 0, 0, 0], ["P", "4h", 0, 0.3218, 0.5]], "relaxed_in": "r²SCAN", "starting_structure": "a calculated one from the Alexandria database"}, "ground_state": {"method": "r²SCAN", "program": "our DFT code", "energy_above_hull_meV_per_atom": 15, "magnetic_order": "none"}, "run_times": {"this_property": ["Our DFT code, r²SCAN single point with Bader charges (11 atoms, 588 k-points): 21 s on 16 vCPUs (AMD EPYC)."]}}